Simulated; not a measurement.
{"formula": "Ba7AgBi2O2", "space_group": "I4/mmm", "property": "relaxed structure and formation energy", "method": {"name": "r²SCAN+rVV10", "program": "dft"}, "notes": ["A learned potential took the relaxation's first steps, and DFT finished it. No distortion of lower symmetry was looked for, except any that an order of spins or orbitals brings, so the crystal may be unstable against one.", "The values with spin–orbit coupling rest on a further run, with no atom moved and the spins started along c. All the others leave it out.", "The hull is built from a list of measured and predicted phases of these elements, in the same method. Most of those were relaxed by a learned potential and then loosely by DFT, which in a few left the potential's cell as it was.", "In our tests the cohesive energies of 22 transition metals missed by 0.4 eV per atom on average, and a compound carries its elements' errors in proportion.", "Without spin–orbit coupling, which lowers free atoms of Tl, Pb, Bi and Po, the cohesive energy is too high.", "A label such as Ba1 counts that element's sites, in the structure's order.", "The formation energy is relative to bcc Ba, fcc Ag, rhombohedral Bi and O₂ molecules.", "Our list of phases has no other structure of this formula, so none was compared.", "r²SCAN+rVV10 can give a metal moments that are too large, or that the real one lacks, and can choose the wrong order."], "caution": "Some of these results are doubtful; see the notes after them.", "structure": {"cell": {"a": 5.34, "c": 29.256}, "sites": [["Ba", "2a", 0, 0, 0], ["Ba", "4e", 0, 0, 0.1994], ["Ba", "8g", 0, 0.5, 0.0945], ["Ag", "2b", 0, 0, 0.5], ["Bi", "4e", 0, 0, 0.3207], ["O", "4e", 0, 0, 0.0949]], "relaxed_in": "r²SCAN+rVV10", "before_relaxation": {"source": "a calculated one from the Alexandria database", "space_group": "I4/mmm", "cell": {"a": 5.389, "c": 30.474}, "sites": [["Ba", "2a", 0, 0, 0], ["Ba", "4e", 0, 0, 0.2025], ["Ba", "8g", 0, 0.5, 0.0962], ["Ag", "2b", 0, 0, 0.5], ["Bi", "4e", 0, 0, 0.3199], ["O", "4e", 0, 0, 0.0915]]}}, "values": {"formation_energy_eV_per_atom": -1.48, "energy_above_hull_meV_per_atom": 41, "cohesive_energy_eV_per_atom": 3.94, "band_gap_eV": 0.0, "states_at_fermi_level_per_eV_per_atom": 0.16, "unenhanced_sommerfeld_coefficient_mJ_per_K2_per_mol_of_atoms": 0.38, "density_g_per_cm3": 6.05, "volume_Å3_per_atom": 34.76, "magnetic_order": "antiferromagnetic", "kind_of_order_is_decided_in_this_method": true, "net_moment_μB_per_formula_unit": 0.0, "formation_energy_with_spin_orbit_eV_per_atom": -1.473, "band_gap_with_spin_orbit_eV": 0.0, "states_at_fermi_level_with_spin_orbit_per_eV_per_atom": 0.16, "dimensions_of_bonding": 3, "is_polar": false, "nearest_neighbours_Å": {"Ba–O": 2.67, "Ba–Bi": 3.55, "Ba–Ag": 3.78}, "neighbours": {"Ba1": "2 O at 2.78 Å (180° apart) and 4 Ag at 3.78 Å", "Ba2": "1 O at 3.06 Å and 5 Bi (1 at 3.55 and 4 at 3.82 Å)", "Ba3": "2 O at 2.67 Å (179° apart), 2 Bi at 3.65 Å, 6 Ba (4 at 3.78 and 2 at 3.84 Å) and 2 Ag at 3.84 Å", "Ag": "12 Ba (4 at 3.78 and 8 at 3.84 Å) [cuboctahedron]", "Bi": "9 Ba (1 at 3.55, 4 at 3.65 and 4 at 3.82 Å)", "O": "6 Ba (4 at 2.67, 1 at 2.78 and 1 at 3.06 Å) [OBa₆ octahedron, uneven bonds]"}, "lowest_mixture_of_other_formulas": [{"formula": "Ba4Bi2O", "space_group": "I4mm", "share_of_atoms": 0.583, "formation_energy_eV_per_atom": -1.729, "structure_is_from": "the Materials Project"}, {"formula": "BaAg", "space_group": "Pnma", "share_of_atoms": 0.167, "formation_energy_eV_per_atom": -0.242, "structure_is_from": "the Materials Project"}, {"formula": "BaO", "space_group": "Fm-3m", "share_of_atoms": 0.167, "formation_energy_eV_per_atom": -2.831, "structure_is_from": "the Materials Project"}, {"formula": "Ba", "share_of_atoms": 0.083}], "energy_above_that_mixture_meV_per_atom": 41}, "notes_on_the_results": {"notes": ["The states at the Fermi level are averaged over about 0.1 eV. Its bands overlap so little that this average may be what gives it most of them, so they and the Sommerfeld coefficient are only rough.", "In its magnetic order, a distortion strains the crystal by up to 0.3% and shifts atoms by up to 0.02 Å, which is averaged out in the structure that is given.", "It has no gap, as the valence and conduction bands overlap, by at least 0.07 eV.", "With spin–orbit coupling it has no gap, as the valence and conduction bands overlap by at least 0.05 eV. Without it there is none, as they overlap by at least 0.07 eV. The two overlaps come from different k-points, so a change in them needn't all be the coupling's.", "Its bands, in r²SCAN+rVV10, touch or overlap only slightly, and that functional can close a real gap."], "on_the_method": {"known_error": "On compounds with a large volume per atom in our tests, it missed measured formation enthalpies by 0.06 eV per atom and volumes by 1.7% on average. Its competing phases and elements may have used any of our builds. Put on one zero, their energies agreed within 0.13 meV per atom in nine of ten, but about one magnetic run in fifty ended in another state."}}, "run_times": {"relaxation_and_ground_state": ["The learned potential PET-MAD, first guess at the structure, which DFT may not use (12 atoms): 14 s on 4 vCPUs (AMD EPYC).", "r²SCAN+rVV10 single point, 2 runs (12 atoms): 12 s (100 k-points, light settings) and 13 s (25 k-points, spin-polarised) on 4 vCPUs (AMD EPYC).", "r²SCAN+rVV10 single point, 11 runs: from 9 s (12 atoms, 100 k-points, spin-polarised, light settings) to 74 s (24 atoms, 144 k-points, spin-polarised) on 16 vCPUs (AMD EPYC), summing to 4.7 min.", "r²SCAN+rVV10 relaxation, 3 runs: from 14 s (12 atoms, 100 k-points, 5 steps) to 68 s (24 atoms, 60 k-points, spin-polarised, 6 steps) on 16 vCPUs (AMD EPYC), summing to 1.8 min.", "r²SCAN+rVV10 single point with band energies, 3 runs (24 atoms, 144 k-points, spin-polarised): from 2.4 min (bands at 45 k-points) to 3.1 min (bands at 108 k-points) on 16 vCPUs (AMD EPYC), summing to 8.2 min.", "r²SCAN+rVV10 single point with density of states (24 atoms, 36 k-points, 288-point k-mesh for the density of states, spin-polarised): 5.3 min on 16 vCPUs (AMD EPYC).", "r²SCAN+rVV10+SOC single point with density of states, with its SCF unconverged (24 atoms, 36 k-points, 288-point k-mesh for the density of states): 36 min on 16 vCPUs (AMD EPYC).", "r²SCAN+rVV10+SOC single point with density of states (24 atoms, 36 k-points, 288-point k-mesh for the density of states): 28 min on 32 vCPUs (AMD EPYC).", "r²SCAN+rVV10+SOC single point with band energies (24 atoms, 36 k-points, bands at 10 k-points): 2.4 min on 16 vCPUs (AMD EPYC).", "Together these used 31 vCPU-hours."]}}